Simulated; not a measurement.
{"formula": "Ba2DySbO6", "space_group": "Fm-3m", "property": "point defect", "of": {"defect": "Dy on Ba's site"}, "method": {"name": "DD-RSH-CAM supercell at one k-point, with the atoms held where r²SCAN left them after a search in PBEsol, and corrected for its size, with the 4f electrons of Dy held in the core, as many as Dy³⁺ has", "program": "Our DFT code for the hybrid's energies, with VASP 6.6.1 for the search and the defect's orbitals, our DFT code for the band gap and the permittivities, and pydefect 0.10.1 for the correction", "known_error": "This sort of defect wasn't checked systematically, but donors' levels deeper than 0.1 eV were 0.4 eV from measured ones on average, and anion vacancies' 0.2 eV; any level at which the 4f shell of Dy gains or loses an electron is missing, and so is any charge that needs one. Those checks against measurement, and any on this hybrid's levels in the notes, took its energies from VASP, and weren't repeated with our DFT code's, which are used here."}, "notes": ["This Dy has its usual valence at a charge of +1, so at −1 and −3 the last electrons may be trapped on the host's atoms beside it. Only the nearest neighbours are listed, so longer bonds may be left out.", "The remaining notes are on the crystal's structure and ground state.", "Dy is calculated as trivalent, with its 4f electrons held in the core, so their moment and levels are left out. Its PAW file is pslibrary's, regenerated with an added f projector that was set by agreement with VASP.", "The gap in r²SCAN is usually too narrow, but the 4f levels that are left out, above all Pr's and Tb's, can really lie inside a wide gap, and make the real one narrower still.", "The ground state's values with spin–orbit coupling are our DFT code's without it, plus the changes that VASP finds in r²SCAN, since our DFT code can't add it with our PAW files that hold 4f electrons in the core."], "caution": "Some of these results are doubtful; see the notes after them.", "values": {"host_band_gap_eV": 7.07, "stable_charges": [1, -1, -3], "transition_levels": [{"charges": "+1/-1", "above_valence_band_eV": 5.38, "below_conduction_band_eV": 1.69}, {"charges": "-1/-3", "above_valence_band_eV": 5.65, "below_conduction_band_eV": 1.42}]}, "structure": {"cell": {"a": 8.434}, "sites": [["Ba", "8c", 0.25, 0.25, 0.25], ["Dy", "4a", 0, 0, 0], ["Sb", "4b", 0.5, 0.5, 0.5], ["O", "24e", 0.2639, 0, 0]], "relaxed_in": "r²SCAN", "starting_structure": "a measured one from the Crystallography Open Database"}, "ground_state": {"method": "r²SCAN", "program": "our DFT code", "energy_above_hull_meV_per_atom": 0, "magnetic_order_without_4f_moments": "none"}, "notes_on_the_results": {"notes": ["Charges from +1 to −3 were calculated, in a supercell of 60 atoms whose images lie 10.3 Å apart. There, at one mean-value k-point, away from Γ, VASP relaxed 18 defect structures with PBEsol, and then, with r²SCAN, the best at each charge that the defect held. A relaxation stops, often at its first step in the second functional, once it is predicted to gain under 4 meV more in the first or 8 meV in the second, and that gain is counted. One that runs out of steps may have up to 50 meV left. The size correction (after Kumagai and Oba) uses a static permittivity of 22.", "VASP then ran DD-RSH-CAM on six of the defect's structures and on the perfect cell, with the atoms held. Those are the states that were stable in r²SCAN or might become so, and the hybrid hasn't tested any other charge. The valence-band top is the perfect cell's highest level, moved by r²SCAN's step from its k-point to the true top, and the gap of 7.1 eV is DD-RSH-CAM's by our DFT code. These values leave out spin–orbit coupling, which hardly changes the ground state's gap. The 4f electrons of Dy are held in the core, so any band edge, level or trapping that they would bring is left out. DD-RSH-CAM's share of exact exchange falls from 100% at short range to 25% at long range, which is the inverse of the crystal's electronic permittivity, and is half way between at 0.3 Å. Our DFT code then ran each of VASP's DD-RSH-CAM supercells again, with its own PAW files, starting from VASP's spins, and sought no other spin. The hybrid's energies and forces, the potentials for its size corrections and the perfect cell's levels are all our DFT code's. VASP's runs give only the shapes and heights of the defect's orbitals, which decide whether a state counts, and the atoms' shares of the spin.", "As the Fermi level rises through the gap, the defect's charge goes from +1 to −1, then −3. (+1/−1) lies 5.38 eV above the valence-band top and 1.69 eV below the conduction-band bottom. It takes more than one electron at once (negative U), and there the charge 0 lies 0.82 eV higher. (−1/−3) lies 5.65 eV above the valence-band top and 1.42 eV below the conduction-band bottom. It takes more than one electron at once (negative U), and there the charge −2 lies 0.80 eV higher.", "Counting from the valence-band top, the study from r²SCAN's energies, in HSE06's gap of 5.6 eV, has (+1/−1) at 4.24 eV; (−1/−3) at 4.57 eV. That puts (+1/−1) 1.40 eV and (−1/−3) 1.06 eV below HSE06's conduction-band bottom.", "At a charge of +1, it has 6 O at 2.30 to 2.49 Å, where Ba had 12 O at 2.98 Å (of which 6 O are now 3.35 to 3.59 Å away), and lies 0.6 Å off the site. At a charge of −1, it has 7 O at 2.05 to 2.69 Å, where Ba had 12 O at 2.98 Å (of which 5 O are now 3.40 to 3.73 Å away), and lies 0.5 Å off the site, and one O atom has moved 1.5 Å towards the defect's site. At a charge of −3, it has 7 O at 2.08 to 2.58 Å, where Ba had 12 O at 2.98 Å (of which 5 O are now 3.53 to 3.95 Å away), and lies 0.6 Å off the site, and one O atom has moved 1.6 Å towards the defect's site.", "At a charge of −3, DD-RSH-CAM leaves a force of 1.0 eV/Å, net of any in the perfect cell, on an atom, so that state might gain up to some tenths of an eV by relaxing.", "At a charge of −3 at least one starting structure didn't settle, or rearranged the whole cell, and is left out.", "In the study in r²SCAN, the last two electrons at a charge of −3 leave the spin as it was, and this Dy's bonds about as long. So they may be a pair that the perfect crystal would trap too, which wasn't calculated, and that charge may not be the defect's own. In our tests on nine oxides of Zn, Cd or main-group metals, DD-RSH-CAM's gap was always wider than the measured one, by 0.7 eV on average. So this gap may be too wide, and levels may lie nearer one edge or both than is given."]}, "run_times": {"this_property": ["Our DFT code, r²SCAN DFPT permittivity and Born charges with their ground state (10 atoms, 4×4×4 k-mesh, 4×4×4 k-mesh for the field's response in a reduced basis, 8×8×8 k-mesh for the sum of the electric susceptibility): 97 s on 4 vCPUs (AMD EPYC).", "Our DFT code, RPA@r²SCAN dielectric matrix at one q-point with its ground state (10 atoms, 4 k-points, 1,346 empty bands, 150 eV screening cutoff): 17 s on 16 vCPUs (Intel Xeon).", "Our DFT code, DD-RSH-CAM single point (10 atoms, 4×4×4 k-mesh): 25 s on 16 vCPUs (Intel Xeon).", "Our DFT code, DD-RSH-CAM's screened stand-in single point with band energies (10 atoms, 4×4×4 k-mesh, bands at 1 k-point): 33 s on 16 vCPUs (Intel Xeon).", "Our DFT code, r²SCAN single point (10 atoms, 4×4×4 k-mesh): 7 s on 4 vCPUs (Intel Xeon Platinum 8488C).", "Our DFT code, HSE06 single point with band energies (10 atoms, 4×4×4 k-mesh, bands at 1 k-point): 17 s on 16 vCPUs (Intel Xeon).", "Our DFT code, r²SCAN single point with band energies (10 atoms, 5×5×5 k-mesh, bands at 4 k-points): 6 s on 4 vCPUs (Intel Xeon).", "Our DFT code, r²SCAN DFPT Γ-point phonons, permittivity and Born charges with their ground state (10 atoms, 4×4×4 k-mesh, 4×4×4 k-mesh for the field's response in a reduced basis, 8×8×8 k-mesh for the sum of the electric susceptibility): 5.1 min on 4 vCPUs (Intel Xeon 6975P-C).", "pydefect, finite-size charge corrections, 36 runs: 2 to 3 s each on 4 vCPUs, summing to 85 s.", "Our DFT code, DD-RSH-CAM single point of a supercell, 7 runs (60 atoms, 1 k-point): from 1.7 min to 18 min (spin-polarised) on 4 vCPUs (Intel Xeon), summing to 53 min.", "Its runs, timed or not, include those on the perfect crystal, and the semilocal search for the defect's structures."]}}